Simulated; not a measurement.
{"formula": "Na2CdOTe", "space_group": "P4/mmm", "property": "spin–orbit splittings at the band edges", "method": {"name": "r²SCAN with spin–orbit coupling", "program": "dft", "known_error": "In our tests on 11 semiconductors with no atom heavier than tellurium, r²SCAN's split-off energies were typically 5% under the measured ones (in Carrier and Wei, arXiv:cond-mat/0403409), while its gaps are usually too narrow, and its spin splittings have had only one test against measurement (Sakano et al., arXiv:1205.3005)."}, "notes": ["The bands, and so the gap, were made self-consistent with spin–orbit coupling, with no atom moved.", "The crystal has an inversion, which with time reversal keeps every level twofold, so no band's spins are split.", "The remaining notes are on the crystal's structure and ground state.", "The ground state's two gaps alone don't show whether spin–orbit coupling has inverted the bands.", "The gap of an oxide of Zn, Cd, In or tetravalent Sn in r²SCAN is often half the real one."], "caution": "Some of these results are doubtful; see the notes after them.", "structure": {"cell": {"a": 4.654, "c": 4.461}, "sites": [["Na", "2e", 0, 0.5, 0.5], ["Cd", "1a", 0, 0, 0], ["O", "1b", 0, 0, 0.5], ["Te", "1c", 0.5, 0.5, 0]], "relaxed_in": "r²SCAN", "starting_structure": "a calculated one from the Alexandria database"}, "values": {"r²SCAN_gap_without_the_coupling_eV": 0.13, "r²SCAN_gap_with_the_coupling_eV": 0.05, "valence_top_at": "Γ", "conduction_bottom_at": "M", "valence_spin_splitting_meV": 0, "valence_spin_splitting_coefficient_α_eV_Å": 0, "conduction_spin_splitting_meV": 0, "conduction_spin_splitting_coefficient_α_eV_Å": 0}, "ground_state": {"method": "r²SCAN", "program": "dft", "energy_above_hull_meV_per_atom": 39, "magnetic_order": "none"}, "notes_on_the_results": {"notes": ["In so narrow a gap the coupling may have inverted the bands, which this calculation doesn't check.", "Without the coupling, neither edge is a threefold level that lies clear of the other bands, so no split-off energy is given."]}, "run_times": {"this_property": ["r²SCAN+SOC single point with band energies (5 atoms, 150 k-points, with a search for the band edges over many further k-points): 6 s on 16 vCPUs (Intel Xeon)."]}}